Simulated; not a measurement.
{"formula": "Hf3B4", "space_group": "Immm", "property": "phonon-limited electrical resistivity", "method": {"name": "Harmonic phonons and their coupling to the electrons by linear response in PBEsol, with spin–orbit coupling, and then the Boltzmann equation, whose result our own script scales to the converged plasma energy", "program": "dft", "known_error": "In our tests on 16 heavy metals it gave 0.6 to 1.3 times the measured resistivities, and typically 0.85 times."}, "notes": ["The mesh of phonons stands for a supercell 14 Å wide. The electrons' smearing of 0.4 eV, with which the phonons were calculated, can hide a weak charge-density wave. For the sums over the Fermi surface, the phonons and their coupling were interpolated onto a much denser mesh.", "The resistivity that is given without an axis is the inverse of the conductivity's mean over directions, the mean free path is a mean too, and the plasma energy a root mean square.", "In our tests on 19 superconductors, which were without spin–orbit coupling, λ in PBEsol missed the value inferred from experiment by a factor of 1.4 on average.", "It's in PBEsol since we don't run r²SCAN's linear response with spin–orbit coupling."], "caution": "Some of these results are doubtful; see the notes after them.", "values": {"resistivity_300K_microohm_cm": 17, "resistivity_by_axis_300K_microohm_cm": {"a": 10, "b": 20, "c": 28}, "resistivity_rise_300K_percent_per_K": 0.44, "resistivity_77K_microohm_cm": 1.8, "resistivity_of_8nm_wire_along_best_of_three_axes_300K_microohm_cm": 17, "current_weighted_mean_free_path_300K_nm": 10, "drude_lifetime_300K_fs": 16, "electronic_thermal_conductivity_by_wiedemann_franz_300K_W_per_m_K": 44, "plasma_energy_eV": 4.3, "plasma_energy_by_axis_eV": {"a": 5.5, "b": 3.8, "c": 3.2}, "root_mean_square_fermi_speed_1e6_m_per_s": 0.49, "states_of_both_spins_at_fermi_level_per_eV_per_atom": 0.34, "electron_phonon_coupling_lambda": 0.26, "transport_electron_phonon_coupling": 0.32, "phonon_energy_below_which_half_of_the_transport_coupling_lies_meV": 21, "phonon_energy_below_which_half_of_the_resistivity_at_77K_lies_meV": 18}, "structure": {"cell": {"a": 3.18, "b": 3.493, "c": 14.617}, "sites": [["Hf", "2a", 0, 0, 0], ["Hf", "4j", 0.5, 0, 0.1834], ["B", "4i", 0, 0, 0.4373], ["B", "4j", 0.5, 0, 0.3721]], "relaxed_in": "r²SCAN", "starting_structure": "a calculated one, made by putting other elements into a structure from the Materials Project or the Crystallography Open Database and relaxing it with the learned potential PET-OMat"}, "ground_state": {"method": "r²SCAN", "program": "dft", "energy_above_hull_meV_per_atom": 9, "magnetic_order": "none"}, "notes_on_the_results": {"notes": ["The values aren't for the structure given, but for the one to which it relaxes again in PBEsol without spin–orbit coupling, where its volume is 1.7% smaller.", "In μΩ cm, the resistivity is 1207 times the transport coupling, λ_tr, over the square of the plasma energy in eV, times 0.82 for how fully 300 K excites the phonons, and times 0.97 for the rest: the current favours the states that scatter least, and the bands change within kT of the Fermi level. The rise with temperature and the value at 77 K are by Ziman's formula, which at 77 K lay 10 to 80% above the full Boltzmann equation in our tests.", "The wire is a square one along a, the best of three directions at right angles, whose walls scatter every electron diffusely. Wires in other directions may differ: in our two tests on cubic metals, they gave up to 7% more in NiAl, and about twice as much in ReO₃.", "The mean free path isn't scaled to the converged plasma energy, and its convergence with the mesh for the Fermi surface wasn't checked. With an eighth of the points on the mesh for the Fermi surface, the resistivity comes out within 1%, and the wire's differs by 1%. The full mesh's density of states is within 3% of the converged one. The phonons' own mesh wasn't refined. The phonons were calculated directly at none of the wavevectors that would double the primitive cell, so an instability there could be missed."]}, "run_times": {"this_property": ["PBEsol single point, 2 runs (7 atoms): 4 s (147 k-points) and 9 s (1,296 k-points) on 4 vCPUs (AMD EPYC 9R45).", "PBEsol relaxation (7 atoms, 512 k-points, 6 steps): 17 s on 4 vCPUs (Intel Xeon 6975P-C).", "PBEsol+SOC DFPT electron–phonon coupling with its ground state, Boltzmann resistivity and Eliashberg equations (7 atoms, 200 k-points, 25-point q-mesh, 5,400-point fine k- and q-mesh): 2.9 h on 60 vCPUs (Intel Xeon).", "Together these used 174 vCPU-hours."]}}